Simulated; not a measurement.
{"formula": "LaY5In6", "space_group": "Immm", "property": "plasma frequency and Fermi velocity", "method": {"name": "r²SCAN", "program": "The DFT code and BoltzTraP2 26.3.1", "known_error": "In our tests on 28 metals, its plasma frequencies missed the measured ones by 13% in the median and were mostly too high, most of all in the magnets Fe and FeSn, at 1.7 and 2.6 times the measured."}, "notes": ["BoltzTraP2 interpolated the bands from 2002 irreducible k-points. The sums over the Fermi surface are at 300 K, without spin–orbit coupling. The plasma frequency is Drude's, unscreened. All electrons are taken to have one mean free path λ, which isn't calculated. Correlations that make electrons heavier are left out."], "structure": {"cell": {"a": 5.379, "b": 7.523, "c": 16.134}, "sites": [["La", "2a", 0, 0, 0], ["Y", "2d", 0.5, 0, 0.5], ["Y", "4i", 0, 0, 0.331], ["Y", "4j", 0.5, 0, 0.1607], ["In", "4h", 0, 0.2325, 0.5], ["In", "8l", 0, 0.2586, 0.1712]], "relaxed_in": "r²SCAN", "starting_structure": "a calculated one from the Alexandria database"}, "values": {"plasma_frequency_eV": 3.3, "rms_fermi_velocity_1e5_m_per_s": 4.94, "resistivity_times_mean_free_path_1e-16_ohm_m2": 25.6, "lowest_plasma_frequency_eV": 3.08, "highest_plasma_frequency_eV": 3.53, "resistivity_times_mean_free_path_along_best_axis_1e-16_ohm_m2": 22.7, "resistivity_times_mean_free_path_along_worst_axis_1e-16_ohm_m2": 28.9}, "ground_state": {"method": "r²SCAN", "program": "dft", "energy_above_hull_meV_per_atom": 23, "magnetic_order": "none"}, "notes_on_the_results": {"notes": ["The plasma frequency is 3.53 eV along a, 3.28 along c and 3.08 along b, with a root mean square of 3.30. On their own k-mesh, these sums have 0.46 states per eV and atom at the Fermi level.", "The resistivity times λ is 22.7 × 10⁻¹⁶ Ω m² along a, 26.0 along c and 28.9 along b, with a harmonic mean of 25.6."]}, "run_times": {"this_property": ["r²SCAN single point with band energies, 9 runs (12 atoms, 144 k-points): from 9 s (bands at 48 k-points) to 78 s (bands at 2,002 k-points) on 16 vCPUs (AMD EPYC), summing to 5.0 min.", "BoltzTraP2, band interpolation and Boltzmann transport, 5 runs (12 atoms, 8 bands): from 3 s (110 irreducible k-points) to 23 s (2,002 irreducible k-points) on 4 vCPUs (AMD EPYC), summing to 40 s.", "Together these used 82 vCPU-minutes."]}}